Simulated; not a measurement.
{"formula": "YNbB3", "space_group": "P2_1/m", "property": "electric field gradients and quadrupole couplings", "method": {"name": "r²SCAN", "program": "dft", "known_error": "In our tests on 74 crystals, 83 quadrupole couplings of various elements lay typically 10% from the measured ones, and within 25% four times in five, though small ones can be far off."}, "notes": ["The gradients are for atoms at rest. Vzz is the tensor's principal value of largest size. A coupling is the size of eQVzz/h, for the isotope's tabulated quadrupole moment Q (Stone, IAEA, INDC(NDS)-0833, 2021). A site's number counts its element's sites in the structure's order."], "caution": "Some of these results are doubtful; see the notes after them.", "values": {"sites": {"Y": {"Vzz_1e21_V_per_m2": -5.3, "asymmetry": 0.26}, "Nb": {"Vzz_1e21_V_per_m2": 7.73, "asymmetry": 0.23, "isotope": "93Nb", "quadrupole_coupling_size_MHz": 59.8, "highest_NQR_line_MHz": 9.93}, "B1": {"Vzz_1e21_V_per_m2": 1.2, "asymmetry": 0.2, "Vzz_axis": "at 71° to its shortest bond (to B)", "isotope": "11B", "quadrupole_coupling_size_MHz": 1.17, "highest_NQR_line_MHz": 0.591}, "B2": {"Vzz_1e21_V_per_m2": -0.31, "asymmetry": 0.65, "Vzz_axis": "at 71° to its shortest bond (to B)", "isotope": "11B", "quadrupole_coupling_size_MHz": 0.301, "highest_NQR_line_MHz": 0.161}, "B3": {"Vzz_1e21_V_per_m2": 0.29, "asymmetry": 0.79, "Vzz_axis": "at 66° to its shortest bond (to B)", "isotope": "11B", "quadrupole_coupling_size_MHz": 0.289, "highest_NQR_line_MHz": 0.159}}}, "structure": {"cell": {"a": 5.545, "b": 3.163, "c": 7.077, "beta": 100.41}, "sites": [["Y", "2e", 0.185, 0.25, 0.2156], ["Nb", "2e", 0.3052, 0.25, 0.722], ["B", "2e", 0.5686, 0.25, 0.0261], ["B", "2e", 0.5852, 0.25, 0.5066], ["B", "2e", 0.9186, 0.25, 0.5055]], "relaxed_in": "r²SCAN", "starting_structure": "a guess, made by putting other elements into another crystal's structure, and relaxing or resizing it with learned potentials"}, "ground_state": {"method": "r²SCAN", "program": "dft", "energy_above_hull_meV_per_atom": 7, "magnetic_order": "none"}, "notes_on_the_results": {"notes": ["By Löwdin's projections, B1's p orbital along the axis of Vzz holds 0.82 electrons, and the two across it 0.90 each on average; B2's p orbital along the axis of Vzz holds 0.90 electrons, and the two across it 0.83 each on average; B3's p orbital along the axis of Vzz holds 0.84 electrons, and the two across it 0.87 each on average. These counts move charge from anions to cations, so they compare only between sites with like neighbours, and to about 0.03 electron. In our tests an imbalance of under 0.2 electron followed the gradient poorly.", "At Y and Nb, a coarser mesh of k-points may change the gradient by up to a quarter, or by 0.04 × 10²¹ V/m² where it is small."]}, "run_times": {"this_property": ["r²SCAN single point with electric field gradients, 2 runs (10 atoms): 12 s (1,512 k-points) and 26 s (3,240 k-points) on 16 vCPUs (AMD EPYC).", "r²SCAN single point (10 atoms, 720 k-points): 10 s on 16 vCPUs (AMD EPYC).", "Together these used 13 vCPU-minutes."]}}